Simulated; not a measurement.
{"material": "Ag(001) on HfSiO₄(100) (zircon structure)", "family": "metal films on oxides and halides", "design": {"metal": "Ag(001)", "substrate": "HfSiO4(100)"}, "interface": "Ag(001) on HfSiO₄(100) (zircon structure)", "metal_structure": "fcc", "model": "A clean film on a clean face, at 0 K. It is strained to a common cell with at least six of its atoms to a layer, and never to a smaller one or a multiple of that, even where the two lattices match, so it usually meets the face at many different sites. The work of adhesion is the work to part them, or twice the metal's surface energy if that is less. The contact angle follows from it by the Young–Dupré equation.", "method": "r²SCAN+rVV10 with PAW at 450 eV, in the DFT code. The learned potential PET-MAD searched for the face's reconstruction and the film's placing, and DFT relaxed the lowest that it found, with the ceramic's lower half held and the film's outer layers rigid. There is no dipole correction. Each material's crystal and surface energy, and an insulator's band edges, were calculated once beforehand, and aren't among this design's timed runs.", "check_against_measurements": {"summary": "The work of adhesion was compared with published wetting, mostly read at second hand (Harding 1970, Ogino 1973, Li 1992, Gladkikh 2015, and others). Nearly all is of liquid drops, whose works were divided by 0.78, the median ratio of the liquids' measured tensions to the calculated surface energies. On 46 pairs, changes were 0.73 J/m² off, against 0.84 for predicting none, but changes of substrate alone were no better than predicting none, and Fe, Co and Ni on silica came out about 1 J/m² too low. So the least change is supported only for a change of metal. A single contact angle, fitted to all pairs, does better, at 0.60. Pairs that reacted in the laboratory were left out, though some are allowed here, such as Ti on MgO. The angle was not scored, and the height and the barrier are unchecked. Three pairs that were found later, on Y₂O₃ and BaTiO₃, were missed by 0.4 to 0.6 J/m², and leave those figures nearly as they are. Only 16 of the listed crystals were compared, so the rest are unchecked, as are films of Sb, Bi and compounds.", "properties": {"work of adhesion": {"bar": "missed, with an error in a change of 0.73 J/m² where at most 0.45 was allowed, and 73% of signs right where 80% were needed", "least_change_taken_as_resolved": "0.8 J/m²"}}, "failed": {"a work of adhesion's change between two substrates": "an error in a change of 0.68 J/m², against a bar of 0.45 and 0.60 for predicting no change"}}, "work_of_adhesion_J_per_m2": 0.72, "work_to_part_J_per_m2": 0.72, "work_to_part_before_sides_relax_J_per_m2": 0.83, "work_to_part_by_PET_MAD_J_per_m2": 0.42, "contact_angle_degrees": 116, "metal_surface_energy_J_per_m2": 1.29, "ceramic_surface_energy_mean_of_both_faces_J_per_m2": 1.37, "first_layer_above_highest_ceramic_atom_angstrom": 2.11, "first_layer_to_nearest_ceramic_atom": {"Ag–O": {"least_angstrom": 2.29, "mean_angstrom": 2.89}, "Ag–Hf": {"least_angstrom": 3.39, "mean_angstrom": 3.82}, "Ag–Si": {"least_angstrom": 3.41, "mean_angstrom": 3.77}}, "in_the_top_angstrom_of_a_cell_of_the_bare_face": "2 O", "area_angstrom2": 117.5, "film_principal_strains": [0.0348, -0.0234], "angle_as_laid_between_film_shortest_in_plane_bond_and_face_shortest_repeat_degrees": 0.0, "k_mesh": [4, 2, 1], "electron_barrier_with_HSE06_edges_eV": 2.58, "ceramic_HSE06_gap_on_its_mesh_eV": 7.3, "barrier_range_over_the_middle_atoms_eV": 0.44, "barrier_definition": "The bulk's HSE06 conduction edge, lined up on the electrostatic potential at the slab's middle atoms, less the slab's r²SCAN+rVV10 Fermi level. The range is the span of those atoms' line-ups. That span is between single sites of a thin, relaxed slab, and isn't the mean's error. In 173 test designs the innermost atoms alone moved the mean by at most about 0.25 eV.", "bulk_HSE06_and_r2SCAN_edges_seconds_on_16_CPUs": 36, "structure_relaxed_by_PET_MAD": {"cell_angstrom": [[5.964, 0.0, 0.0], [0.0, 19.7, 0.0], [0.0, 0.0, 28.314]], "elements": ["O", "O", "O", "O", "O", "O", "Hf", "Hf", "Hf", "Si", "Si", "Si", "O", "O", "O", "O", "O", "O", "Hf", "Hf", "Hf", "Si", "Si", "Si", "O", "O", "O", "O", "O", "O", "O", "O", "O", "O", "O", "O", "O", "O", "O", "O", "O", "O", "Hf", "Hf", "Hf", "Si", "Si", "Si", "O", "O", "O", "O", "O", "O", "Hf", "Hf", "Hf", "Si", "Si", "Si", "O", "O", "O", "O", "O", "O", "O", "O", "O", "O", "O", "O", "O", "O", "O", "O", "O", "O", "Hf", "Hf", "Hf", "O", "O", "O", "Si", "Si", "Si", "O", "O", "O", "Hf", "Hf", "Hf", "Si", "Si", "Si", "O", "O", "O", "O", "O", "O", "O", "O", "O", "O", "O", "O", "Ag", "Ag", "Ag", "Ag", "Ag", "Ag", "Ag", "Ag", "Ag", "Ag", "Ag", "Ag", "Ag", "Ag", "Ag", "Ag", "Ag", "Ag", "Ag", "Ag", "Ag", "Ag", "Ag", "Ag", "Ag", "Ag", "Ag", "Ag", "Ag", "Ag", "Ag", "Ag", "Ag", "Ag", "Ag", "Ag", "Ag", "Ag", "Ag", "Ag", "Ag", "Ag", "Ag", "Ag", "Ag", "Ag", "Ag", "Ag", "Ag", "Ag", "Ag", "Ag", "Ag", "Ag", "Ag", "Ag"], "positions_angstrom": [[2.48, 1.641, 5.5], [2.48, 8.208, 5.5], [2.48, 14.775, 5.5], [3.483, 4.925, 5.5], [3.483, 11.491, 5.5], [3.483, 18.058, 5.5], [5.156, 4.925, 6.723], [5.156, 11.491, 6.723], [5.156, 18.058, 6.723], [3.689, 1.642, 6.557], [3.689, 8.208, 6.557], [3.689, 14.775, 6.557], [4.838, 2.825, 6.553], [4.838, 9.391, 6.553], [4.838, 15.958, 6.553], [4.838, 0.458, 6.553], [4.838, 7.025, 6.553], [4.838, 13.592, 6.553], [0.808, 1.642, 6.723], [0.808, 8.208, 6.723], [0.808, 14.775, 6.723], [2.274, 4.925, 6.557], [2.274, 11.491, 6.557], [2.274, 18.058, 6.557], [1.126, 6.108, 6.553], [1.126, 12.674, 6.553], [1.126, 19.241, 6.553], [1.126, 3.742, 6.553], [1.126, 10.308, 6.553], [1.126, 16.875, 6.553], [2.705, 1.642, 7.901], [2.705, 8.208, 7.901], [2.705, 14.775, 7.901], [3.259, 4.925, 7.901], [3.259, 11.492, 7.901], [3.259, 18.058, 7.901], [5.618, 4.925, 8.747], [5.618, 11.492, 8.747], [5.618, 18.058, 8.747], [0.346, 1.642, 8.747], [0.346, 8.208, 8.747], [0.346, 14.775, 8.747], [2.237, 1.642, 9.956], [2.237, 8.208, 9.956], [2.237, 14.775, 9.956], [0.746, 4.925, 9.956], [0.746, 11.492, 9.956], [0.746, 18.058, 9.956], [1.82, 6.139, 9.956], [1.82, 12.706, 9.956], [1.82, 19.272, 9.956], [1.82, 3.711, 9.956], [1.82, 10.277, 9.956], [1.82, 16.844, 9.956], [3.728, 4.925, 9.956], [3.728, 11.492, 9.956], [3.728, 18.058, 9.956], [5.219, 1.642, 9.956], [5.219, 8.208, 9.956], [5.219, 14.775, 9.956], [4.144, 2.856, 9.956], [4.144, 9.423, 9.956], [4.144, 15.989, 9.956], [4.144, 0.427, 9.956], [4.144, 6.994, 9.956], [4.144, 13.56, 9.956], [5.638, 4.928, 11.194], [5.639, 11.495, 11.197], [5.639, 18.059, 11.196], [0.327, 1.642, 11.194], [0.327, 8.212, 11.194], [0.325, 14.776, 11.199], [2.683, 1.639, 12.05], [2.683, 8.211, 12.051], [2.678, 14.772, 12.067], [3.283, 4.93, 12.05], [3.286, 11.498, 12.062], [3.284, 18.056, 12.059], [5.186, 4.928, 13.197], [5.188, 11.492, 13.204], [5.186, 18.06, 13.204], [4.832, 2.836, 13.351], [4.829, 9.407, 13.356], [4.83, 15.968, 13.363], [3.703, 1.642, 13.338], [3.703, 8.21, 13.339], [3.7, 14.774, 13.353], [4.832, 0.449, 13.357], [4.835, 7.021, 13.353], [4.833, 13.583, 13.366], [0.783, 1.644, 13.197], [0.784, 8.208, 13.198], [0.778, 14.775, 13.212], [2.265, 4.926, 13.339], [2.267, 11.493, 13.351], [2.266, 18.057, 13.348], [1.137, 6.12, 13.356], [1.138, 12.686, 13.367], [1.135, 19.25, 13.36], [1.135, 3.735, 13.352], [1.136, 10.302, 13.357], [1.136, 16.864, 13.364], [2.534, 1.644, 14.452], [2.537, 8.214, 14.455], [2.546, 14.776, 14.487], [3.438, 4.928, 14.45], [3.427, 11.498, 14.478], [3.428, 18.055, 14.471], [5.944, 16.106, 16.64], [5.963, 13.297, 16.628], [6.019, 10.478, 16.665], [5.956, 7.659, 16.681], [5.969, 4.846, 16.703], [5.969, 2.032, 16.701], [6.023, 18.92, 16.677], [8.931, 16.119, 16.625], [8.947, 13.293, 16.628], [9.0, 10.471, 16.657], [8.967, 7.657, 16.698], [8.92, 4.851, 16.723], [8.985, 2.046, 16.709], [9.002, 18.936, 16.672], [7.489, 17.502, 18.679], [7.465, 14.7, 18.672], [7.492, 11.896, 18.673], [7.493, 9.082, 18.691], [7.472, 6.265, 18.712], [7.478, 3.439, 18.713], [7.501, 0.618, 18.699], [4.485, 17.502, 18.685], [4.464, 14.698, 18.667], [4.491, 11.895, 18.68], [4.49, 9.082, 18.696], [4.469, 6.263, 18.708], [4.473, 3.44, 18.713], [4.495, 0.617, 18.708], [5.984, 16.107, 20.776], [5.984, 13.293, 20.776], [5.984, 10.479, 20.776], [5.984, 7.665, 20.776], [5.984, 4.85, 20.776], [5.984, 2.036, 20.776], [5.984, 18.922, 20.776], [8.966, 16.107, 20.776], [8.966, 13.293, 20.776], [8.966, 10.479, 20.776], [8.966, 7.665, 20.776], [8.966, 4.85, 20.776], [8.966, 2.036, 20.776], [8.966, 18.922, 20.776], [7.475, 17.514, 22.814], [7.475, 14.7, 22.814], [7.475, 11.886, 22.814], [7.475, 9.072, 22.814], [7.475, 6.258, 22.814], [7.475, 3.443, 22.814], [7.475, 0.629, 22.814], [4.493, 17.514, 22.814], [4.493, 14.7, 22.814], [4.493, 11.886, 22.814], [4.493, 9.072, 22.814], [4.493, 6.258, 22.814], [4.493, 3.443, 22.814], [4.493, 0.629, 22.814]]}, "structure_relaxed_by_DFT": {"cell_angstrom": [[5.964, 0.0, 0.0], [0.0, 19.7, 0.0], [0.0, 0.0, 28.314]], "elements": ["O", "O", "O", "O", "O", "O", "Hf", "Hf", "Hf", "Si", "Si", "Si", "O", "O", "O", "O", "O", "O", "Hf", "Hf", "Hf", "Si", "Si", "Si", "O", "O", "O", "O", "O", "O", "O", "O", "O", "O", "O", "O", "O", "O", "O", "O", "O", "O", "Hf", "Hf", "Hf", "Si", "Si", "Si", "O", "O", "O", "O", "O", "O", "Hf", "Hf", "Hf", "Si", "Si", "Si", "O", "O", "O", "O", "O", "O", "O", "O", "O", "O", "O", "O", "O", "O", "O", "O", "O", "O", "Hf", "Hf", "Hf", "O", "O", "O", "Si", "Si", "Si", "O", "O", "O", "Hf", "Hf", "Hf", "Si", "Si", "Si", "O", "O", "O", "O", "O", "O", "O", "O", "O", "O", "O", "O", "Ag", "Ag", "Ag", "Ag", "Ag", "Ag", "Ag", "Ag", "Ag", "Ag", "Ag", "Ag", "Ag", "Ag", "Ag", "Ag", "Ag", "Ag", "Ag", "Ag", "Ag", "Ag", "Ag", "Ag", "Ag", "Ag", "Ag", "Ag", "Ag", "Ag", "Ag", "Ag", "Ag", "Ag", "Ag", "Ag", "Ag", "Ag", "Ag", "Ag", "Ag", "Ag", "Ag", "Ag", "Ag", "Ag", "Ag", "Ag", "Ag", "Ag", "Ag", "Ag", "Ag", "Ag", "Ag", "Ag"], "positions_angstrom": [[2.48, 1.641, 5.5], [2.48, 8.208, 5.5], [2.48, 14.775, 5.5], [3.483, 4.925, 5.5], [3.483, 11.491, 5.5], [3.483, 18.058, 5.5], [5.156, 4.925, 6.723], [5.156, 11.491, 6.723], [5.156, 18.058, 6.723], [3.689, 1.642, 6.557], [3.689, 8.208, 6.557], [3.689, 14.775, 6.557], [4.838, 2.825, 6.553], [4.838, 9.391, 6.553], [4.838, 15.958, 6.553], [4.838, 0.458, 6.553], [4.838, 7.025, 6.553], [4.838, 13.592, 6.553], [0.808, 1.642, 6.723], [0.808, 8.208, 6.723], [0.808, 14.775, 6.723], [2.274, 4.925, 6.557], [2.274, 11.491, 6.557], [2.274, 18.058, 6.557], [1.126, 6.108, 6.553], [1.126, 12.674, 6.553], [1.126, 19.241, 6.553], [1.126, 3.742, 6.553], [1.126, 10.308, 6.553], [1.126, 16.875, 6.553], [2.705, 1.642, 7.901], [2.705, 8.208, 7.901], [2.705, 14.775, 7.901], [3.259, 4.925, 7.901], [3.259, 11.492, 7.901], [3.259, 18.058, 7.901], [5.618, 4.925, 8.747], [5.618, 11.492, 8.747], [5.618, 18.058, 8.747], [0.346, 1.642, 8.747], [0.346, 8.208, 8.747], [0.346, 14.775, 8.747], [2.237, 1.642, 9.956], [2.237, 8.208, 9.956], [2.237, 14.775, 9.956], [0.746, 4.925, 9.956], [0.746, 11.492, 9.956], [0.746, 18.058, 9.956], [1.82, 6.139, 9.956], [1.82, 12.706, 9.956], [1.82, 19.272, 9.956], [1.82, 3.711, 9.956], [1.82, 10.277, 9.956], [1.82, 16.844, 9.956], [3.728, 4.925, 9.956], [3.728, 11.492, 9.956], [3.728, 18.058, 9.956], [5.219, 1.642, 9.956], [5.219, 8.208, 9.956], [5.219, 14.775, 9.956], [4.144, 2.856, 9.956], [4.144, 9.423, 9.956], [4.144, 15.989, 9.956], [4.144, 0.427, 9.956], [4.144, 6.994, 9.956], [4.144, 13.56, 9.956], [5.626, 4.924, 11.17], [5.628, 11.492, 11.174], [5.628, 18.056, 11.173], [0.338, 1.64, 11.171], [0.338, 8.209, 11.172], [0.338, 14.774, 11.173], [2.68, 1.637, 12.0], [2.68, 8.211, 12.002], [2.678, 14.774, 12.014], [3.285, 4.923, 11.997], [3.288, 11.493, 12.011], [3.288, 18.053, 12.007], [5.191, 4.921, 13.215], [5.192, 11.491, 13.227], [5.193, 18.056, 13.224], [4.827, 2.834, 13.277], [4.825, 9.407, 13.284], [4.828, 15.969, 13.288], [3.71, 1.638, 13.279], [3.71, 8.208, 13.282], [3.709, 14.773, 13.294], [4.825, 0.44, 13.28], [4.827, 7.012, 13.278], [4.826, 13.576, 13.288], [0.774, 1.64, 13.221], [0.775, 8.207, 13.223], [0.777, 14.773, 13.227], [2.256, 4.923, 13.277], [2.258, 11.492, 13.292], [2.259, 18.054, 13.288], [1.141, 6.121, 13.276], [1.142, 12.69, 13.288], [1.14, 19.25, 13.284], [1.14, 3.726, 13.276], [1.14, 10.296, 13.288], [1.143, 16.856, 13.287], [2.548, 1.636, 14.394], [2.55, 8.212, 14.401], [2.561, 14.771, 14.429], [3.422, 4.923, 14.387], [3.412, 11.498, 14.419], [3.416, 18.049, 14.412], [5.961, 16.11, 16.492], [5.972, 13.296, 16.482], [5.988, 10.484, 16.499], [6.004, 7.673, 16.528], [5.938, 4.855, 16.52], [5.998, 2.041, 16.514], [5.987, 18.924, 16.5], [8.944, 16.115, 16.532], [8.957, 13.292, 16.519], [8.959, 10.468, 16.556], [9.013, 7.654, 16.597], [8.88, 4.853, 16.617], [9.014, 2.052, 16.605], [8.958, 18.938, 16.57], [7.466, 17.509, 18.53], [7.468, 14.7, 18.531], [7.471, 11.896, 18.525], [7.485, 9.088, 18.545], [7.457, 6.263, 18.561], [7.456, 3.443, 18.558], [7.482, 0.62, 18.546], [4.483, 17.506, 18.537], [4.48, 14.7, 18.52], [4.485, 11.898, 18.533], [4.502, 9.085, 18.542], [4.483, 6.266, 18.558], [4.486, 3.44, 18.56], [4.506, 0.622, 18.547], [5.981, 16.109, 20.583], [5.981, 13.295, 20.583], [5.981, 10.481, 20.583], [5.981, 7.666, 20.583], [5.981, 4.852, 20.583], [5.981, 2.038, 20.583], [5.981, 18.923, 20.583], [8.963, 16.109, 20.583], [8.963, 13.295, 20.583], [8.963, 10.481, 20.583], [8.963, 7.666, 20.583], [8.963, 4.852, 20.583], [8.963, 2.038, 20.583], [8.963, 18.923, 20.583], [7.472, 17.516, 22.62], [7.472, 14.702, 22.62], [7.472, 11.888, 22.62], [7.472, 9.074, 22.62], [7.472, 6.259, 22.62], [7.472, 3.445, 22.62], [7.472, 0.631, 22.62], [4.49, 17.516, 22.62], [4.49, 14.702, 22.62], [4.49, 11.888, 22.62], [4.49, 9.074, 22.62], [4.49, 6.259, 22.62], [4.49, 3.445, 22.62], [4.49, 0.631, 22.62]]}, "run_times": ["search of a film's placings with PET-MAD (164 atoms): 112 s on 16 vCPUs (AMD EPYC).", "r²SCAN+rVV10 relaxation of a slab, 5 runs (56 to 164 atoms): 69 to 509 s each on 16 vCPUs (AMD EPYC, Intel Xeon).", "r²SCAN+rVV10 levels of a slab (164 atoms): 230 s on 16 vCPUs (Intel Xeon)."]}